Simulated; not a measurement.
{"series": "on α-cristobalite SiO₂(101) with 4.9 single silanols per nm²: first Mo(NtBu)₂(NMe₂)₂ binds at O–H and loses NMe₂ as HNMe₂; and in this step HY replaces the grafted group's NMe₂ with Y, releasing HNMe₂", "what_changes": "the molecule HY", "about": "These values are gathered from the members' own records, and the series may have further members that aren't given here. A pair of members is compared in the methods that have both. The methods disagree on it if two put it in opposite orders, each by more than any stated margin, and it's otherwise too close to tell if one is within that margin. Signs are counted likewise. A percentage is null where the mean size is within the margin. Agreement between methods doesn't show that they're right.", "quantities": [{"quantity": "the barrier from the lowest earlier minimum on the surface to the saddle, in eV"}, {"quantity": "the largest rise on the whole way from the reactants to the products, any desorption included, in eV"}, {"quantity": "the saddle's energy from the gas, in eV"}, {"quantity": "the adsorption energy, in eV", "methods_and_checks": ["Plane-wave PAW DFT on slabs in the DFT code, with no zero-point terms. A learned potential proposed the structures, r²SCAN+rVV10 converged them, and any other method is a single point on those. This sort of step missed our check against measurements. Against 4 measured apparent activation energies, of silanes with silica's OH and of water with Al–CH₃, with zero-point terms added, r²SCAN+rVV10 was off by 0.27 eV on average (31% of their mean size), and too low in 2. On the same structures the error was 0.26 eV (30%) in HSE06-D3(BJ), 0.28 eV (33%) in rev-vdW-DF2, 0.48 eV (56%) in RPBE. Of 5 differences over 0.3 eV between those cases, r²SCAN+rVV10 had the right sign in 3, and was off by 0.45 eV (55%) on average. One reference was measured in supercritical CO₂, and one is our slope through two measured rates. No barrier of a metal precursor, or on a nitride, was checked. As a rough test of energies, one molecule's ligand exchanges in r²SCAN+rVV10 released this share of a whole cycle's measured heat, which includes the film's condensation: 72% for Al₂O₃. RPBE has no dispersion term, so can put a state that dispersion binds, as it does a large adsorbed molecule, far too high. The methods' agreement is therefore also counted without it."], "members": [{"member": "H₂O", "r²SCAN+rVV10": -0.75, "HSE06-D3(BJ)": -0.73, "rev-vdW-DF2": -0.69, "RPBE": -0.29, "ωB97M-V": -0.66}, {"member": "H₂S", "note": "Its own record lists a doubt. Its barrier is out of a deeper well, in which a bond has already changed.", "r²SCAN+rVV10": -0.46, "HSE06-D3(BJ)": -0.51, "rev-vdW-DF2": -0.43, "RPBE": 0.01, "ωB97M-V": -0.41}, {"member": "NH₃", "note": "Its own record lists a doubt.", "r²SCAN+rVV10": -0.67, "HSE06-D3(BJ)": -0.67, "rev-vdW-DF2": -0.65, "RPBE": -0.31, "ωB97M-V": -0.59}], "agreement": {"margin": 0.03, "all methods but RPBE": {"on_each_member's_sign": {"agree": 3, "disagree": 0}, "on_each_pair's_order": {"agree": 3, "disagree": 0}}, "all methods": {"on_each_member's_sign": {"agree": 2, "disagree": 0, "too_close_to_tell": 1}, "on_each_pair's_order": {"agree": 2, "disagree": 0, "too_close_to_tell": 1}}, "HSE06-D3(BJ) against r²SCAN+rVV10": {"on_each_member's_sign": {"agree": 3, "disagree": 0}, "on_each_pair's_order": {"agree": 3, "disagree": 0}, "mean_difference": -0.01, "mean_absolute_difference_as_percent_of_the_mean_size": 3.7, "mean_absolute_difference_in_changes_between_members_as_percent_of_their_mean_size": 24.1}, "rev-vdW-DF2 against r²SCAN+rVV10": {"on_each_member's_sign": {"agree": 3, "disagree": 0}, "on_each_pair's_order": {"agree": 3, "disagree": 0}, "mean_difference": 0.0367, "mean_absolute_difference_as_percent_of_the_mean_size": 5.9, "mean_absolute_difference_in_changes_between_members_as_percent_of_their_mean_size": 13.8}, "ωB97M-V against r²SCAN+rVV10": {"on_each_member's_sign": {"agree": 3, "disagree": 0}, "on_each_pair's_order": {"agree": 3, "disagree": 0}, "mean_difference": 0.0733, "mean_absolute_difference_as_percent_of_the_mean_size": 11.7, "mean_absolute_difference_in_changes_between_members_as_percent_of_their_mean_size": 13.8}, "RPBE against r²SCAN+rVV10": {"on_each_member's_sign": {"agree": 2, "disagree": 0, "too_close_to_tell": 1}, "on_each_pair's_order": {"agree": 2, "disagree": 0, "too_close_to_tell": 1}, "mean_difference": 0.43, "mean_absolute_difference_as_percent_of_the_mean_size": 68.6, "mean_absolute_difference_in_changes_between_members_as_percent_of_their_mean_size": 37.9}}}, {"quantity": "the reaction energy, in eV", "methods_and_checks": ["Plane-wave PAW DFT on slabs in the DFT code, with no zero-point terms. A learned potential proposed the structures, r²SCAN+rVV10 converged them, and any other method is a single point on those. This sort of step missed our check against measurements. Against 4 measured apparent activation energies, of silanes with silica's OH and of water with Al–CH₃, with zero-point terms added, r²SCAN+rVV10 was off by 0.27 eV on average (31% of their mean size), and too low in 2. On the same structures the error was 0.26 eV (30%) in HSE06-D3(BJ), 0.28 eV (33%) in rev-vdW-DF2, 0.48 eV (56%) in RPBE. Of 5 differences over 0.3 eV between those cases, r²SCAN+rVV10 had the right sign in 3, and was off by 0.45 eV (55%) on average. One reference was measured in supercritical CO₂, and one is our slope through two measured rates. No barrier of a metal precursor, or on a nitride, was checked. As a rough test of energies, one molecule's ligand exchanges in r²SCAN+rVV10 released this share of a whole cycle's measured heat, which includes the film's condensation: 72% for Al₂O₃. RPBE has no dispersion term, so can put a state that dispersion binds, as it does a large adsorbed molecule, far too high. The methods' agreement is therefore also counted without it."], "members": [{"member": "H₂O", "r²SCAN+rVV10": -0.03, "HSE06-D3(BJ)": 0.02, "rev-vdW-DF2": 0.02, "RPBE": -0.32, "ωB97M-V": -0.05}, {"member": "H₂S", "note": "Its own record lists a doubt. Its barrier is out of a deeper well, in which a bond has already changed.", "r²SCAN+rVV10": -0.23, "HSE06-D3(BJ)": -0.34, "rev-vdW-DF2": -0.2, "RPBE": -0.57, "ωB97M-V": -0.27}, {"member": "NH₃", "note": "Its own record lists a doubt.", "r²SCAN+rVV10": 0.3, "HSE06-D3(BJ)": 0.27, "rev-vdW-DF2": 0.32, "RPBE": 0.02, "ωB97M-V": 0.25}], "agreement": {"margin": 0.03, "all methods but RPBE": {"on_each_member's_sign": {"agree": 2, "disagree": 0, "too_close_to_tell": 1}, "on_each_pair's_order": {"agree": 3, "disagree": 0}}, "all methods": {"on_each_member's_sign": {"agree": 1, "disagree": 0, "too_close_to_tell": 2}, "on_each_pair's_order": {"agree": 3, "disagree": 0}}, "HSE06-D3(BJ) against r²SCAN+rVV10": {"on_each_member's_sign": {"agree": 2, "disagree": 0, "too_close_to_tell": 1}, "on_each_pair's_order": {"agree": 3, "disagree": 0}, "mean_difference": -0.03, "mean_absolute_difference_as_percent_of_the_mean_size": 33.9, "mean_absolute_difference_in_changes_between_members_as_percent_of_their_mean_size": 30.2}, "rev-vdW-DF2 against r²SCAN+rVV10": {"on_each_member's_sign": {"agree": 2, "disagree": 0, "too_close_to_tell": 1}, "on_each_pair's_order": {"agree": 3, "disagree": 0}, "mean_difference": 0.0333, "mean_absolute_difference_as_percent_of_the_mean_size": 17.9, "mean_absolute_difference_in_changes_between_members_as_percent_of_their_mean_size": 5.7}, "ωB97M-V against r²SCAN+rVV10": {"on_each_member's_sign": {"agree": 2, "disagree": 0, "too_close_to_tell": 1}, "on_each_pair's_order": {"agree": 3, "disagree": 0}, "mean_difference": -0.0367, "mean_absolute_difference_as_percent_of_the_mean_size": 19.6, "mean_absolute_difference_in_changes_between_members_as_percent_of_their_mean_size": 5.7}, "RPBE against r²SCAN+rVV10": {"on_each_member's_sign": {"agree": 1, "disagree": 0, "too_close_to_tell": 2}, "on_each_pair's_order": {"agree": 3, "disagree": 0}, "mean_difference": -0.303, "mean_absolute_difference_as_percent_of_the_mean_size": 162.5, "mean_absolute_difference_in_changes_between_members_as_percent_of_their_mean_size": 11.3}}}]}